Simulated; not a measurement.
{"material": "amorphous SiO₂/largely crystalline HfO₂ with an oxide layer of 50% B and 50% Mo", "family": "dipole layers between amorphous silica and largely crystalline hafnia", "design": {"dopant": "Mo", "codopant": "B", "share": 50}, "added_cations_1e14_per_cm2": {"B": 3.63, "Mo": 3.63}, "method": "Learned potentials made this structure. NEP89 quenched the two films, and PET-MAD relaxed them, and then, with every mass set to 25 u, melted the middle of the stack at 5000 K, held it at 3200 K for 4.5 ps, cooled it to 1400 K in 9 ps and then to 100 K, and relaxed it. r²SCAN at 500 eV (PAW, Γ point, dipole correction) then relaxed it for up to 12 steps, towards 0.12 eV/Å. Atoms tagged 0 stayed where the potentials put them, and those tagged 2 moved as one body. The undoped stacks' and crystalline oxides' values were calculated beforehand in the DFT code, with the same PAW files. A threshold shift is the vacuum step of a blank, which is the same stack with a layer of HfO₂, less this stack's.", "check_against_measurements": "This method missed its check: for six elements, differences between mean shifts were 0.32 V off, where 0.25 was allowed and predicting no change gives 0.44. That supports a large change's direction, and not its size. The other quantities are unchecked. No measured shift was compared for B. No measured shift was compared for Mo.", "limits": "There is no silicon channel, gate metal or fixed charge, and the layer was put at the interface by hand. The potentials have no explicit long-range electrostatics. PET-MAD's energies favour large dipoles more than r²SCAN's do, so it probably exaggerates differences between layers. The slab's free faces can set its gap. The melt's height is fixed by an assumed volume for each oxide, which the added thickness mostly repeats.", "note": "This is one small glass. Its step scatters from glass to glass by 0.6 to 1.2 V, depending on the layer, so only the mean of many is a prediction. A state's shares are as the DFT code divides it among the atoms, and another division would give other shares.", "zero_of_the_shifts": "The blank only adds HfO₂ to HfO₂, which should shift nothing, yet its vacuum step lies 0.26 ± 0.05 V from that of the stack with no layer, for an unknown cause. So the zero of these shifts is unsure by about that much, and those from the blank were mostly more negative than the measured ones. This layer's mean shift is negative from the blank and positive from the stack with no layer, so the calculation doesn't show which way it moves a threshold.", "threshold_shift_of_all_cells_V": {"mean": -0.224, "standard_error": 0.072, "cells": 122, "mean_from_the_stack_with_no_layer": 0.048}, "r2SCAN": {"vacuum_step_hafnia_less_silica_eV": -1.492, "slab_gap_eV": 2.339, "highest_filled_state_shares": {"O": 0.93, "Si": 0.01, "Hf": 0.06, "Mo": 0.0, "B": 0.0}, "lowest_empty_state_shares": {"O": 0.39, "Si": 0.0, "Hf": 0.04, "Mo": 0.56, "B": 0.01}, "threshold_shift_V": -0.452, "largest_force_left_eV_per_angstrom": 0.063, "dopants": {"B": {"effective_coordination_number": 3.23, "oxygen_bond_angstrom": 1.401, "share_of_its_oxygens_on_Si": 0.33, "share_of_its_oxygens_on_Hf": 0.5}, "Mo": {"effective_coordination_number": 3.98, "oxygen_bond_angstrom": 1.79, "share_of_its_oxygens_on_Si": 0.06, "share_of_its_oxygens_on_Hf": 0.62}}, "Si_O_Si_bridges": 45, "oxygens_on_one_Si": 6, "O_O_bonds": 0}, "structure_from_the_learned_potentials": {"cell_angstrom": [10.5, 10.5, 30.0], "elements": "O O O O O Si Si O Si Si Si Si O O O O O O Si O O O Si O Si Si O Si Si O O O O O O Si O O O O Si O O O O Si Si Si O O O Si Si Si O O O O O O O Si O O O Si O O Si Si O O Hf Hf O Hf Hf O Hf O O O O O Hf O O O O Hf O O Hf Hf Hf Hf Hf O Hf O O Hf Hf O O O O O O O O Hf O O Hf O Hf O O O O O Hf O O Hf O O O O O Hf O O O O Hf O Hf O O O Hf O Mo O O O O B O O O O Mo O O O Mo O Mo O B O B O O B O O", "tags": "11100010101011010011110001001100010111001110101101010011110111000111000021212112221112111112212111112221211122222222222121111112212221112112122211111111111111111111111111", "positions_angstrom": [[6.944, 0.644, 9.503], [1.215, 7.878, 9.901], [0.02, 1.133, 12.206], [3.056, 2.138, 5.503], [9.836, 2.84, 7.796], [6.588, 8.017, 8.753], [9.419, 6.454, 12.716], [6.633, 6.939, 7.548], [2.756, 8.235, 9.528], [5.746, 5.693, 7.06], [5.044, 4.512, 12.954], [9.728, 3.36, 6.242], [8.87, 10.139, 10.872], [3.908, 1.677, 13.917], [7.892, 8.933, 8.598], [2.656, 1.208, 11.583], [4.562, 0.267, 6.67], [6.863, 2.815, 7.736], [6.47, 6.811, 11.727], [1.979, 5.177, 13.583], [4.962, 7.84, 16.906], [6.522, 7.273, 10.18], [1.737, 2.535, 6.337], [1.404, 1.349, 7.413], [3.181, 6.99, 6.916], [0.825, 6.317, 10.181], [0.522, 5.616, 8.745], [4.098, 9.515, 7.537], [8.944, 0.812, 12.022], [3.833, 9.844, 12.978], [2.936, 9.624, 8.689], [5.341, 8.984, 8.426], [10.031, 4.957, 6.367], [2.806, 6.522, 15.798], [1.696, 6.51, 6.515], [1.188, 1.84, 11.354], [3.628, 8.304, 10.861], [2.972, 7.504, 13.315], [3.284, 7.019, 8.551], [5.412, 4.876, 8.422], [3.951, 0.86, 12.502], [0.686, 1.734, 9.836], [6.016, 5.26, 11.911], [1.871, 3.975, 7.105], [1.191, 3.369, 11.851], [6.883, 3.196, 6.141], [2.25, 4.544, 12.109], [3.058, 6.208, 14.281], [3.531, 8.483, 6.414], [3.766, 3.97, 12.096], [0.426, 2.668, 5.381], [3.989, 8.358, 12.426], [5.512, 3.273, 8.536], [0.095, 1.511, 8.368], [10.13, 6.249, 11.278], [7.906, 6.881, 12.418], [2.096, 5.603, 10.896], [5.363, 10.286, 15.652], [6.562, 4.777, 6.012], [5.363, 0.983, 11.719], [7.867, 1.938, 11.506], [8.327, 10.296, 9.314], [9.449, 0.382, 8.271], [4.343, 6.039, 6.336], [8.344, 2.953, 5.533], [6.47, 1.611, 10.722], [5.707, 2.875, 10.075], [5.508, 7.82, 12.543], [0.892, 5.282, 7.207], [4.426, 1.811, 6.294], [4.299, 2.592, 7.717], [5.72, 2.302, 5.446], [7.348, 1.844, 24.189], [0.25, 3.484, 20.383], [2.096, 0.701, 24.608], [0.139, 7.669, 20.561], [3.848, 1.851, 24.189], [2.065, 6.909, 21.021], [0.418, 0.316, 20.152], [2.092, 5.954, 24.616], [0.345, 3.104, 22.61], [9.096, 8.394, 24.558], [5.39, 9.327, 20.937], [0.57, 9.002, 19.272], [4.048, 3.517, 20.282], [5.6, 0.7, 24.612], [4.51, 3.261, 18.371], [2.685, 9.55, 16.324], [7.282, 0.33, 19.92], [7.364, 2.078, 20.59], [9.309, 9.576, 21.003], [0.343, 5.63, 22.802], [3.843, 7.104, 24.186], [3.676, 0.7, 16.686], [9.096, 9.762, 23.08], [10.255, 5.495, 17.507], [7.368, 8.839, 20.272], [7.114, 3.421, 19.098], [7.51, 5.482, 20.02], [8.696, 7.14, 20.446], [9.093, 5.952, 24.619], [0.345, 1.847, 24.189], [5.597, 9.765, 23.083], [5.648, 4.457, 20.972], [5.595, 5.956, 24.616], [7.515, 8.797, 15.552], [3.545, 8.498, 19.128], [2.142, 4.384, 20.99], [7.348, 0.379, 22.791], [5.595, 3.143, 24.563], [9.096, 3.139, 24.572], [2.095, 9.768, 23.08], [2.092, 8.395, 24.552], [0.344, 8.356, 22.599], [7.346, 7.101, 24.188], [0.344, 0.382, 22.794], [9.095, 4.511, 23.097], [7.355, 3.102, 22.61], [5.592, 8.397, 24.558], [6.093, 6.982, 20.158], [3.846, 8.356, 22.6], [10.104, 4.034, 15.792], [2.697, 7.87, 17.273], [2.202, 10.048, 21.008], [7.209, 2.035, 16.764], [3.935, 0.073, 19.936], [0.67, 5.596, 19.661], [7.35, 8.351, 22.602], [3.844, 5.629, 22.803], [3.374, 5.682, 19.555], [3.849, 0.382, 22.796], [5.595, 4.517, 23.094], [2.097, 3.142, 24.564], [5.012, 1.726, 20.537], [8.937, 4.399, 21.012], [0.205, 3.521, 18.189], [0.344, 7.103, 24.186], [7.274, 8.802, 18.238], [4.147, 7.41, 20.61], [9.094, 0.696, 24.61], [5.13, 10.388, 18.057], [7.347, 5.628, 22.802], [2.092, 4.515, 23.092], [3.847, 3.104, 22.607], [9.209, 8.222, 15.258], [8.987, 2.925, 13.974], [4.747, 2.486, 15.912], [9.538, 5.171, 13.696], [9.639, 1.342, 15.593], [4.832, 2.486, 14.553], [10.291, 9.235, 16.03], [0.966, 7.012, 17.574], [4.528, 5.542, 14.082], [1.544, 2.015, 20.282], [0.202, 2.147, 16.866], [9.424, 1.866, 20.462], [0.021, 0.936, 18.088], [2.875, 0.807, 18.472], [6.156, 3.248, 17.376], [9.929, 7.775, 13.57], [6.057, 9.177, 16.886], [9.282, 6.663, 16.031], [9.015, 1.633, 14.405], [8.575, 0.587, 13.615], [9.555, 4.07, 14.506], [1.814, 1.969, 16.277], [8.542, 5.583, 18.363], [2.081, 5.698, 20.225], [5.679, 3.264, 13.787], [6.476, 4.723, 16.627]]}, "structure_after_r2SCAN": {"cell_angstrom": [10.5, 10.5, 30.0], "elements": "O O O O O Si Si O Si Si Si Si O O O O O O Si O O O Si O Si Si O Si Si O O O O O O Si O O O O Si O O O O Si Si Si O O O Si Si Si O O O O O O O Si O O O Si O O Si Si O O Hf Hf O Hf Hf O Hf O O O O O Hf O O O O Hf O O Hf Hf Hf Hf Hf O Hf O O Hf Hf O O O O O O O O Hf O O Hf O Hf O O O O O Hf O O Hf O O O O O Hf O O O O Hf O Hf O O O Hf O Mo O O O O B O O O O Mo O O O Mo O Mo O B O B O O B O O", "tags": "11100010101011010011110001001100010111001110101101010011110111000111000021212112221112111112212111112221211122222222222121111112212221112112122211111111111111111111111111", "positions_angstrom": [[6.93, 0.637, 9.468], [1.173, 7.912, 9.837], [0.003, 1.142, 12.183], [3.056, 2.138, 5.503], [9.836, 2.84, 7.796], [6.588, 8.017, 8.753], [9.386, 6.559, 12.584], [6.633, 6.939, 7.548], [2.73, 8.233, 9.516], [5.746, 5.693, 7.06], [5.064, 4.492, 12.794], [9.728, 3.36, 6.242], [8.848, 10.152, 10.864], [3.936, 1.649, 13.857], [7.892, 8.933, 8.598], [2.644, 1.208, 11.544], [4.562, 0.267, 6.67], [6.863, 2.815, 7.736], [6.443, 6.845, 11.722], [2.042, 5.085, 13.632], [5.176, 7.913, 16.789], [6.533, 7.317, 10.188], [1.737, 2.535, 6.337], [1.404, 1.349, 7.413], [3.181, 6.99, 6.916], [0.753, 6.37, 10.15], [0.522, 5.616, 8.745], [4.098, 9.515, 7.537], [8.923, 0.841, 11.994], [3.729, 9.814, 12.955], [2.936, 9.624, 8.689], [5.341, 8.984, 8.426], [10.031, 4.957, 6.367], [2.986, 6.356, 15.843], [1.696, 6.51, 6.515], [1.178, 1.847, 11.343], [3.548, 8.252, 10.88], [2.983, 7.432, 13.38], [3.284, 7.019, 8.551], [5.412, 4.876, 8.422], [3.929, 0.808, 12.449], [0.677, 1.754, 9.828], [6.028, 5.28, 11.783], [1.871, 3.975, 7.105], [1.183, 3.37, 11.843], [6.883, 3.196, 6.141], [2.223, 4.557, 12.109], [3.146, 6.106, 14.302], [3.531, 8.483, 6.414], [3.746, 4.027, 11.954], [0.426, 2.668, 5.381], [3.923, 8.318, 12.441], [5.512, 3.273, 8.536], [0.095, 1.511, 8.368], [9.944, 6.335, 11.088], [7.84, 6.947, 12.486], [1.96, 5.687, 10.987], [5.445, 10.312, 15.352], [6.562, 4.777, 6.012], [5.338, 0.887, 11.653], [7.836, 1.944, 11.459], [8.318, 10.298, 9.302], [9.449, 0.382, 8.271], [4.343, 6.039, 6.336], [8.344, 2.953, 5.533], [6.442, 1.582, 10.695], [5.676, 2.854, 10.072], [5.454, 7.824, 12.528], [0.892, 5.282, 7.207], [4.426, 1.811, 6.294], [4.299, 2.592, 7.717], [5.72, 2.302, 5.446], [7.49, 2.157, 23.908], [0.424, 3.775, 20.11], [2.237, 1.014, 24.327], [0.251, 7.939, 20.318], [3.989, 2.164, 23.907], [2.187, 7.195, 20.797], [0.567, 0.592, 19.898], [2.234, 6.268, 24.335], [0.486, 3.417, 22.328], [9.237, 8.707, 24.276], [5.537, 9.624, 20.675], [0.73, 9.264, 19.052], [4.196, 3.739, 19.971], [5.741, 1.014, 24.33], [4.739, 3.717, 18.088], [2.857, 9.49, 16.239], [7.43, 0.607, 19.645], [7.562, 2.334, 20.334], [9.443, 9.857, 20.732], [0.484, 5.943, 22.52], [3.984, 7.418, 23.905], [3.754, 0.706, 16.369], [9.237, 10.075, 22.798], [10.357, 5.718, 17.25], [7.501, 9.116, 19.989], [7.302, 3.658, 18.839], [7.633, 5.749, 19.755], [8.807, 7.411, 20.18], [9.234, 6.266, 24.338], [0.486, 2.16, 23.908], [5.738, 10.078, 22.802], [5.734, 4.773, 20.68], [5.736, 6.27, 24.334], [7.626, 8.927, 15.296], [3.679, 8.821, 18.952], [2.351, 4.731, 20.658], [7.489, 0.692, 22.51], [5.736, 3.456, 24.282], [9.238, 3.452, 24.29], [2.236, 10.081, 22.798], [2.233, 8.709, 24.271], [0.486, 8.669, 22.318], [7.487, 7.414, 23.907], [0.486, 0.696, 22.512], [9.236, 4.824, 22.815], [7.496, 3.415, 22.329], [5.733, 8.71, 24.277], [6.219, 7.269, 19.896], [3.987, 8.67, 22.319], [10.206, 4.157, 15.582], [2.885, 7.807, 17.236], [2.351, 10.366, 20.742], [7.232, 1.897, 16.774], [4.064, 0.333, 19.635], [0.754, 5.891, 19.426], [7.491, 8.664, 22.32], [3.986, 5.942, 22.522], [3.347, 6.186, 19.064], [3.99, 0.696, 22.514], [5.737, 4.83, 22.812], [2.238, 3.455, 24.282], [5.144, 2.004, 20.23], [9.083, 4.69, 20.738], [0.399, 3.769, 17.934], [0.485, 7.416, 23.904], [7.468, 9.034, 17.974], [4.286, 7.698, 20.383], [9.235, 1.009, 24.328], [5.246, 10.529, 17.779], [7.488, 5.942, 22.521], [2.234, 4.828, 22.811], [3.988, 3.417, 22.325], [9.322, 8.402, 15.0], [8.96, 3.045, 13.845], [4.914, 2.546, 15.737], [9.616, 5.262, 13.51], [9.704, 1.522, 15.471], [4.916, 2.486, 14.389], [10.415, 9.423, 15.741], [1.023, 7.26, 17.327], [4.605, 5.461, 13.993], [1.718, 2.315, 20.027], [0.367, 2.362, 16.626], [9.596, 2.156, 20.22], [0.206, 1.184, 17.887], [3.074, 1.135, 18.164], [6.352, 3.325, 17.124], [9.997, 7.909, 13.299], [6.185, 9.313, 16.659], [9.414, 6.829, 15.752], [9.022, 1.763, 14.316], [8.552, 0.678, 13.589], [9.591, 4.177, 14.335], [1.93, 2.091, 15.947], [8.644, 5.837, 18.092], [2.177, 6.041, 19.913], [5.715, 3.194, 13.52], [6.921, 4.567, 16.132]]}, "run_times": ["melt and quench of 2 cells with the learned potential PET-MAD, 64 runs (170 atoms): 2,168 to 5,358 s each on 4 vCPUs (AMD EPYC, Intel Xeon).", "r²SCAN relaxation, 128 runs (170 atoms): 112 to 1,341 s each on 16 vCPUs (AMD EPYC, Intel Xeon).", "HSE06 single point, 4 runs (170 atoms): 652 to 922 s each on 16 vCPUs (AMD EPYC, Intel Xeon)."]}